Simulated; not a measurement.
{"formula": "AuGe2Se2", "space_group": "C2/m", "property": "electric field gradients and quadrupole couplings", "method": {"name": "r²SCAN+rVV10", "program": "dft", "known_error": "These runs use's own PAW data, which differ from the ground state's."}, "notes": ["The gradients are for atoms at rest. Vzz is the tensor's principal value of largest size. A coupling is the size of eQVzz/h, for the isotope's tabulated quadrupole moment Q (Stone, IAEA, INDC(NDS)-0833, 2021). A site's number counts its element's sites in the structure's order.", "Spin–orbit coupling is left out, which can move the gradients at and beside Au. In our tests it moved some heavy elements' by next to nothing, and Bi's in Bi₂Se₃ by over half."], "values": {"sites": {"Au": {"Vzz_1e21_V_per_m2": -33.0, "asymmetry": 0.08, "Vzz_axis": "towards a neighbouring Ge", "isotope": "197Au", "quadrupole_coupling_size_MHz": 436, "highest_NQR_line_MHz": 218}, "Ge1": {"Vzz_1e21_V_per_m2": -10.1, "asymmetry": 0.6, "isotope": "73Ge", "quadrupole_coupling_size_MHz": 47.8, "highest_NQR_line_MHz": 7.74}, "Ge2": {"Vzz_1e21_V_per_m2": -6.04, "asymmetry": 0.69, "isotope": "73Ge", "quadrupole_coupling_size_MHz": 28.6, "highest_NQR_line_MHz": 4.58}, "Se1": {"Vzz_1e21_V_per_m2": -9.06, "asymmetry": 0.62}, "Se2": {"Vzz_1e21_V_per_m2": -34.6, "asymmetry": 0.2}}}, "structure": {"cell": {"a": 21.291, "b": 3.58, "c": 6.125, "beta": 102.22}, "sites": [["Au", "4i", 0.2292, 0, 0.3091], ["Ge", "4i", 0.1236, 0, 0.4272], ["Ge", "4i", 0.3097, 0, 0.0489], ["Se", "4i", 0.108, 0, 0.8153], ["Se", "4i", 0.4467, 0, 0.7243]], "relaxed_in": "r²SCAN+rVV10", "starting_structure": "a calculated one from the Alexandria database"}, "ground_state": {"method": "r²SCAN+rVV10", "program": "dft", "energy_above_hull_meV_per_atom": 65, "magnetic_order": "none"}, "notes_on_the_results": {"notes": ["By Löwdin's projections in the DFT code, Au's d orbitals hold 9.63 electrons, and dxy + dx²−y² − (dxz + dyz)/2 − dz² is +0.11, with z along the axis of Vzz. These counts move charge from anions to cations, so they compare only between sites with like neighbours, and to about 0.03 electron. A positive imbalance makes Vzz more positive, but uneven p orbitals, which aren't counted, often outweigh it.", "The gradient at Au is less sure than the known error says. Those of linear gold(I) were 11 to 38% too small, and those of square-planar gold(III) up to 1.9 mm/s off, most of all where the measured one is near zero.", "At Ge1, Ge2, Se1 and Se2, a coarser mesh of k-points may change the gradient by up to a quarter, or by 0.04 × 10²¹ V/m² where it is small."]}, "run_times": {"this_property": ["r²SCAN+rVV10 single point with electric field gradients (10 atoms, 1,875 k-points): 54 s on 16 vCPUs (Intel Xeon).", "r²SCAN+rVV10 single point with electric field gradients on a coarser k-mesh as a check (10 atoms, 900 k-points): 22 s on 16 vCPUs (Intel Xeon).", "r²SCAN+rVV10 single point (10 atoms, 405 k-points): 19 s on 16 vCPUs (AMD EPYC).", "Together these used 25 vCPU-minutes."]}}